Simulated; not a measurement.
{"formula": "W7Co6", "space_group": "R-3m", "property": "magnetic ground state among collinear orders", "method": {"name": "r²SCAN", "program": "dft", "known_error": "On metals of V to Ni other than oxides and halides in our tests, it told rightly whether a magnet has a net moment or is an antiferromagnet in 82 of 96, made strong magnets' net moments 14% too large on average, and gave moments to 13 of 22 that have no magnetic order. Its competing phases and elements may have used any of our builds. Put on one zero, their energies agreed within 0.13 meV per atom in nine of ten, but about one magnetic run in fifty ended in another state."}, "notes": ["The values leave out spin–orbit coupling.", "r²SCAN puts the magnetic metals Cr, Fe and Co too low in energy beside many of their compounds, so one that has been made can seem unstable, most of all where that element is among its competing phases."], "structure": {"cell": {"a": 4.769, "c": 25.74}, "sites": [["W", "3a", 0, 0, 0], ["W", "6c", 0, 0, 0.1646], ["W", "6c", 0, 0, 0.347], ["W", "6c", 0, 0, 0.4506], ["Co", "18h", 0.1633, 0.8367, 0.7452]], "relaxed_in": "r²SCAN", "starting_structure": "a calculated one from the Open Quantum Materials Database"}, "values": {"magnetic_order": "none", "kind_of_order_is_decided_in_this_method": true, "net_moment_μB_per_formula_unit": 0.0}, "ground_state": {"method": "r²SCAN", "program": "dft", "energy_above_hull_meV_per_atom": 91}, "notes_on_the_results": {"notes": ["No lower state came from starting with parallel or opposed spins. The relaxation ended with a net 0.26 μB in its cell of 13 atoms, which counts as only a trace, so the final run had no spin."]}}